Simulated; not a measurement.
{"material": "amorphous SiO₂/largely crystalline HfO₂ with an oxide layer of Li, at 3.6×10¹⁴ cations/cm²", "family": "thinner and thicker dipole layers between amorphous silica and largely crystalline hafnia", "design": {"dopant": "Li", "codopant": null, "share": 50, "cations": 4}, "added_cations_1e14_per_cm2": {"Li": 3.63}, "method": "Learned potentials made this structure. NEP89 quenched the two films, and PET-MAD relaxed them, and then, with every mass set to 25 u, melted the middle of the stack at 5000 K, held it at 3200 K for 4.5 ps, cooled it to 1400 K in 9 ps and then to 100 K, and relaxed it. r²SCAN at 500 eV (PAW, Γ point, dipole correction) then relaxed it for up to 12 steps, towards 0.12 eV/Å. Atoms tagged 0 stayed where the potentials put them, and those tagged 2 moved as one body. The undoped stacks' and crystalline oxides' values were calculated beforehand in the DFT code, with the same PAW files. A threshold shift is the vacuum step of a blank, which is the same stack with a layer of HfO₂, less this stack's. The blank's layer has as many cations as this one. What HSE06 adds to the blank is taken from a blank with eight. No cell was tested for whether bonds still join the silica to the hafnia.", "check_against_measurements": "At this dose the method failed its check. With La, Al and Y, mean shifts from the blank were 0.165 V off, where predicting no shift gives 0.166, though the three came out in the measured order. From the stack with no layer, which wasn't the check's zero, they were 0.05 V off. The measured values were interpolated or scaled from other doses, and the other elements and quantities are unchecked at this one. No measured shift was compared for Li.", "limits": "There is no silicon channel, gate metal or fixed charge, and the layer was put at the interface by hand. The potentials have no explicit long-range electrostatics. PET-MAD's energies favour large dipoles more than r²SCAN's do, so it probably exaggerates differences between layers. The slab's free faces can set its gap. The melt's height is fixed by an assumed volume for each oxide, which the added thickness mostly repeats.", "note": "This is one small glass. Its step scatters from glass to glass by 0.6 to 1.2 V, depending on the layer, so only the mean of many is a prediction. A state's shares are as the DFT code divides it among the atoms, and another division would give other shares.", "zero_of_the_shifts": "The blank only adds HfO₂ to HfO₂, which should shift nothing, yet its vacuum step lies 0.21 ± 0.05 V from that of the stack with no layer, for an unknown cause. So the zero of these shifts is unsure by about that much, and those from the blank were mostly more negative than the measured ones.", "threshold_shift_of_all_cells_V": {"mean": -0.721, "standard_error": 0.085, "cells": 127, "mean_from_the_stack_with_no_layer": -0.509}, "r2SCAN": {"vacuum_step_hafnia_less_silica_eV": -0.291, "slab_gap_eV": 3.545, "highest_filled_state_shares": {"Si": 0.0, "O": 0.97, "Hf": 0.03, "Li": 0.0}, "lowest_empty_state_shares": {"Si": 0.01, "O": 0.46, "Hf": 0.51, "Li": 0.02}, "threshold_shift_V": -1.295, "largest_force_left_eV_per_angstrom": 0.098, "dopants": {"Li": {"effective_coordination_number": 3.22, "oxygen_bond_angstrom": 2.002, "share_of_its_oxygens_on_Si": 0.5, "share_of_its_oxygens_on_Hf": 0.67}}, "Si_O_Si_bridges": 44, "oxygens_on_one_Si": 8, "O_O_bonds": 0}, "structure_from_the_learned_potentials": {"cell_angstrom": [10.5, 10.5, 27.0], "elements": "Si Si Si Si O Si O O O O O O O O Si O Si O O O O Si Si O Si O Si Si O Si O Si O O Si O O Si Si O Si O O O Si O Si O O O O O O O O Si O O O Si O O O O O O Si O O O Si O O O O Hf Hf Hf O O Hf O Hf O Hf O O Hf O O Hf Hf O O Hf Hf O O Hf Hf O O O O Hf O O Hf O Hf O O Hf O O O O O O O Hf O O O O Hf Hf O O O O O Hf Hf O O O O O O O O Hf Hf Li O O Li Li Li", "tags": "101101010100101010011001100100000010100100011100110111110010110101011110122222222111122111122121111111221112212121212212111211212211122212122222111111", "positions_angstrom": [[7.034, 8.475, 12.981], [0.029, 0.477, 6.274], [3.725, 2.26, 11.742], [1.33, 1.286, 9.911], [0.359, 4.674, 5.635], [9.505, 2.852, 11.019], [9.82, 3.483, 7.657], [6.841, 0.784, 11.552], [0.684, 6.24, 7.845], [5.779, 10.256, 9.513], [0.181, 1.954, 5.623], [3.672, 9.9, 7.926], [10.007, 7.85, 9.973], [10.15, 7.222, 5.646], [4.444, 3.97, 9.532], [7.643, 7.976, 5.724], [10.212, 6.403, 9.14], [6.54, 6.491, 7.522], [8.519, 3.264, 5.354], [5.472, 8.309, 13.196], [9.978, 6.786, 12.349], [5.299, 6.483, 8.534], [2.772, 0.63, 7.325], [3.525, 3.752, 12.502], [7.055, 10.084, 10.515], [7.267, 3.893, 7.576], [9.726, 9.904, 8.795], [2.987, 5.096, 11.696], [4.418, 3.445, 8.025], [9.18, 8.419, 6.15], [9.658, 9.838, 5.475], [4.358, 3.107, 6.455], [4.987, 6.878, 5.443], [2.139, 1.494, 8.553], [0.122, 5.422, 11.814], [1.559, 10.446, 6.483], [3.68, 9.184, 10.767], [0.732, 6.16, 6.215], [6.57, 6.749, 5.934], [5.109, 7.896, 9.191], [3.713, 6.039, 6.106], [9.44, 8.628, 7.77], [3.912, 6.239, 7.71], [4.707, 2.672, 10.5], [4.457, 9.356, 9.323], [9.348, 1.666, 12.077], [8.556, 4.02, 8.531], [9.779, 0.637, 7.719], [8.677, 4.941, 15.041], [1.527, 5.529, 15.721], [2.232, 6.563, 5.713], [0.332, 2.532, 10.176], [5.487, 5.235, 9.589], [10.187, 9.42, 12.431], [8.359, 3.202, 9.925], [0.034, 8.155, 11.56], [7.074, 5.351, 5.283], [8.817, 5.601, 8.854], [9.576, 4.189, 12.023], [9.993, 3.36, 6.046], [0.46, 5.482, 10.251], [2.368, 1.466, 11.178], [3.708, 4.437, 5.758], [0.545, 10.337, 9.763], [3.584, 1.677, 6.366], [1.545, 5.105, 12.516], [7.146, 3.866, 5.952], [3.051, 4.606, 10.145], [3.688, 6.544, 11.868], [8.406, 10.2, 9.656], [3.105, 8.123, 11.909], [5.812, 2.971, 5.721], [3.797, 3.136, 15.447], [0.72, 6.64, 21.664], [7.724, 6.639, 21.657], [4.223, 0.021, 20.186], [5.972, 2.685, 21.287], [7.723, 0.022, 20.188], [5.972, 4.156, 19.894], [9.475, 6.684, 19.701], [9.472, 2.685, 21.293], [4.703, 10.292, 15.346], [2.428, 9.608, 17.645], [9.047, 1.429, 14.878], [7.775, 1.193, 13.209], [5.974, 6.683, 19.701], [9.473, 4.156, 19.903], [4.462, 8.316, 14.88], [1.029, 8.045, 17.831], [2.227, 0.402, 16.201], [10.223, 5.117, 16.384], [7.723, 5.27, 20.184], [7.719, 3.833, 21.714], [5.143, 6.188, 15.218], [0.723, 5.272, 20.189], [7.308, 6.586, 15.628], [7.137, 2.963, 13.921], [7.691, 7.168, 13.759], [3.389, 1.322, 14.77], [4.866, 4.578, 16.309], [3.936, 5.305, 17.855], [0.658, 5.339, 18.112], [2.469, 1.436, 19.704], [2.472, 9.409, 19.903], [0.24, 1.113, 15.986], [0.539, 0.028, 18.024], [1.607, 7.892, 11.363], [0.721, 0.023, 20.19], [5.974, 1.433, 19.704], [6.09, 10.282, 17.029], [2.469, 6.687, 19.706], [7.645, 9.763, 13.781], [4.223, 5.271, 20.185], [7.865, 9.905, 17.953], [4.224, 6.638, 21.659], [3.018, 8.602, 13.461], [9.472, 9.407, 19.898], [4.223, 3.83, 21.712], [4.325, 10.253, 18.051], [5.973, 9.405, 19.897], [7.936, 2.951, 15.757], [10.018, 9.7, 15.868], [6.333, 8.364, 16.118], [0.722, 1.39, 21.664], [1.386, 1.682, 14.339], [9.621, 8.867, 17.624], [2.472, 2.684, 21.29], [9.017, 6.982, 16.715], [7.721, 9.081, 21.714], [0.719, 9.082, 21.715], [6.8, 4.612, 16.658], [9.952, 3.087, 16.575], [2.252, 6.432, 17.513], [2.471, 7.935, 21.291], [4.223, 9.08, 21.713], [0.723, 3.833, 21.717], [6.64, 1.617, 16.487], [7.723, 1.39, 21.663], [3.232, 8.018, 16.58], [4.222, 1.388, 21.658], [2.473, 4.157, 19.9], [9.472, 1.436, 19.707], [5.973, 7.933, 21.287], [9.472, 7.934, 21.287], [9.454, 9.126, 14.155], [4.203, 1.331, 12.949], [7.244, 8.679, 11.372], [0.481, 0.664, 12.739], [8.089, 4.638, 13.25], [2.178, 4.154, 14.273]]}, "structure_after_r2SCAN": {"cell_angstrom": [10.5, 10.5, 27.0], "elements": "Si Si Si Si O Si O O O O O O O O Si O Si O O O O Si Si O Si O Si Si O Si O Si O O Si O O Si Si O Si O O O Si O Si O O O O O O O O Si O O O Si O O O O O O Si O O O Si O O O O Hf Hf Hf O O Hf O Hf O Hf O O Hf O O Hf Hf O O Hf Hf O O Hf Hf O O O O Hf O O Hf O Hf O O Hf O O O O O O O Hf O O O O Hf Hf O O O O O Hf Hf O O O O O O O O Hf Hf Li O O Li Li Li", "tags": "101101010100101010011001100100000010100100011100110111110010110101011110122222222111122111122121111111221112212121212212111211212211122212122222111111", "positions_angstrom": [[6.93, 8.404, 12.897], [0.029, 0.477, 6.274], [3.752, 2.243, 11.722], [1.337, 1.269, 9.913], [0.359, 4.674, 5.635], [9.475, 2.804, 11.015], [9.82, 3.483, 7.657], [6.786, 0.748, 11.485], [0.684, 6.24, 7.845], [5.782, 10.234, 9.431], [0.181, 1.954, 5.623], [3.672, 9.9, 7.926], [9.989, 7.817, 9.969], [10.15, 7.222, 5.646], [4.448, 3.966, 9.528], [7.643, 7.976, 5.724], [10.215, 6.385, 9.142], [6.54, 6.491, 7.522], [8.519, 3.264, 5.354], [5.363, 8.238, 13.096], [9.991, 6.741, 12.343], [5.299, 6.483, 8.534], [2.772, 0.63, 7.325], [3.545, 3.736, 12.471], [7.03, 10.05, 10.461], [7.267, 3.893, 7.576], [9.726, 9.904, 8.795], [2.971, 5.065, 11.677], [4.418, 3.445, 8.025], [9.18, 8.419, 6.15], [9.658, 9.838, 5.475], [4.358, 3.107, 6.455], [4.987, 6.878, 5.443], [2.139, 1.494, 8.553], [0.108, 5.369, 11.8], [1.559, 10.446, 6.483], [3.666, 9.186, 10.75], [0.732, 6.16, 6.215], [6.57, 6.749, 5.934], [5.09, 7.881, 9.202], [3.713, 6.039, 6.106], [9.44, 8.628, 7.77], [3.912, 6.239, 7.71], [4.736, 2.67, 10.486], [4.448, 9.346, 9.312], [9.251, 1.616, 12.05], [8.556, 4.02, 8.531], [9.779, 0.637, 7.719], [8.564, 4.874, 14.945], [1.423, 5.47, 15.608], [2.232, 6.563, 5.713], [0.316, 2.489, 10.193], [5.488, 5.231, 9.58], [10.135, 9.372, 12.402], [8.352, 3.186, 9.909], [0.025, 8.112, 11.548], [7.074, 5.351, 5.283], [8.817, 5.601, 8.854], [9.56, 4.142, 12.014], [9.993, 3.36, 6.046], [0.451, 5.441, 10.237], [2.4, 1.461, 11.146], [3.708, 4.437, 5.758], [0.552, 10.321, 9.749], [3.584, 1.677, 6.366], [1.529, 5.036, 12.491], [7.146, 3.866, 5.952], [3.043, 4.585, 10.122], [3.644, 6.523, 11.849], [8.408, 10.193, 9.649], [3.084, 8.113, 11.882], [5.812, 2.971, 5.721], [3.671, 3.067, 15.384], [0.591, 6.548, 21.542], [7.594, 6.548, 21.535], [4.094, -0.071, 20.065], [5.843, 2.593, 21.165], [7.594, -0.069, 20.066], [5.844, 4.064, 19.773], [9.346, 6.592, 19.58], [9.343, 2.593, 21.172], [4.603, 10.222, 15.274], [2.306, 9.524, 17.542], [8.949, 1.36, 14.803], [7.661, 1.135, 13.174], [5.845, 6.592, 19.58], [9.344, 4.064, 19.781], [4.383, 8.242, 14.822], [0.904, 7.96, 17.72], [2.131, 0.37, 16.146], [10.121, 5.064, 16.271], [7.594, 5.179, 20.062], [7.59, 3.741, 21.593], [5.04, 6.106, 15.156], [0.594, 5.181, 20.068], [7.203, 6.505, 15.534], [7.03, 2.913, 13.86], [7.586, 7.092, 13.662], [3.294, 1.251, 14.702], [4.779, 4.486, 16.24], [3.826, 5.225, 17.753], [0.543, 5.26, 17.991], [2.34, 1.344, 19.583], [2.342, 9.317, 19.781], [0.144, 1.042, 15.922], [0.415, -0.053, 17.915], [1.594, 7.877, 11.307], [0.592, -0.069, 20.068], [5.845, 1.341, 19.582], [5.972, 10.217, 16.951], [2.34, 6.595, 19.584], [7.533, 9.689, 13.708], [4.094, 5.18, 20.064], [7.75, 9.828, 17.847], [4.095, 6.546, 21.538], [2.931, 8.603, 13.425], [9.343, 9.315, 19.776], [4.094, 3.738, 21.591], [4.194, 10.163, 17.943], [5.844, 9.313, 19.776], [7.847, 2.89, 15.686], [9.92, 9.635, 15.771], [6.234, 8.303, 16.009], [0.593, 1.298, 21.543], [1.297, 1.6, 14.247], [9.504, 8.786, 17.524], [2.343, 2.593, 21.168], [8.912, 6.924, 16.596], [7.592, 8.99, 21.593], [0.59, 8.991, 21.594], [6.712, 4.546, 16.597], [9.853, 3.034, 16.471], [2.14, 6.355, 17.402], [2.342, 7.843, 21.169], [4.094, 8.988, 21.592], [0.594, 3.741, 21.595], [6.531, 1.548, 16.379], [7.594, 1.298, 21.542], [3.115, 7.944, 16.478], [4.093, 1.296, 21.537], [2.344, 4.066, 19.779], [9.343, 1.344, 19.586], [5.844, 7.842, 21.165], [9.342, 7.842, 21.166], [9.341, 9.028, 14.091], [4.218, 1.306, 12.922], [7.169, 8.63, 11.291], [0.367, 0.617, 12.737], [7.981, 4.576, 13.179], [2.116, 4.073, 14.256]]}, "run_times": ["melt and quench of 2 cells with the learned potential PET-MAD, 64 runs (150 atoms): 2,123 to 4,184 s each on 4 vCPUs (AMD EPYC, Intel Xeon).", "r²SCAN relaxation, 127 runs (150 atoms): 63 to 584 s each on 16 vCPUs (AMD EPYC, Intel Xeon).", "HSE06 single point, 4 runs (150 atoms): 293 to 664 s each on 16 vCPUs (AMD EPYC)."]}